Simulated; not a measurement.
{"formula": "MgH10As4O16", "space_group": "P-1", "property": "band gap", "method": {"name": "HSE06, without phonons or spin–orbit coupling, but for the values that name the coupling", "program": "dft"}, "notes": ["Coordinates of k are in the reciprocal axes of the conventional cell."], "structure": {"cell": {"a": 5.435, "b": 7.276, "c": 8.24, "alpha": 99.81, "beta": 99.02, "gamma": 92.8}, "sites": [["Mg", "1a", 0, 0, 0], ["H", "2i", 0.0072, 0.3637, 0.2382], ["H", "2i", 0.2122, 0.137, 0.5597], ["H", "2i", 0.3517, 0.3232, 0.9556], ["H", "2i", 0.3851, 0.907, 0.2694], ["H", "2i", 0.4159, 0.4217, 0.3571], ["As", "2i", 0.0413, 0.3226, 0.7439], ["As", "2i", 0.4218, 0.8292, 0.7764], ["O", "2i", 0.0899, 0.2308, 0.546], ["O", "2i", 0.138, 0.8157, 0.8258], ["O", "2i", 0.1156, 0.8322, 0.1779], ["O", "2i", 0.1205, 0.4878, 0.2787], ["O", "2i", 0.3195, 0.405, 0.8688], ["O", "2i", 0.3399, 0.1597, 0.0675], ["O", "2i", 0.4298, 0.6419, 0.6195], ["O", "2i", 0.4455, 0.0239, 0.6841]], "relaxed_in": "r²SCAN+rVV10", "starting_structure": "a calculated one from the Open Quantum Materials Database"}, "values": {"band_gap_eV": 6.02, "gap_type": "indirect", "valence_top_at": "zone-boundary point k = (0, 0.5, −0.5)", "conduction_bottom_at": "Γ", "least_direct_gap_eV": 6.06, "least_direct_gap_at": "Γ", "band_gap_with_spin_orbit_eV": 6.03}, "ground_state": {"method": "r²SCAN+rVV10", "program": "dft", "energy_above_hull_meV_per_atom": 10, "band_gap_eV": 4.66, "magnetic_order": "none"}, "notes_on_the_results": {"notes": ["The gap with spin–orbit coupling is HSE06's, plus the 0.01 eV that the coupling adds to the gap in r²SCAN on this structure."], "on_the_method": {"known_error": "In our tests on 19 crystals other than halides to which it gave over 6 eV, HSE06 missed the measured gap, mostly an edge of absorption, by 0.65 eV on average, and was usually too narrow."}}, "run_times": {"this_property": ["HSE06 single point with band energies (31 atoms, 20 k-points, bands at 6 k-points): 30 s on 16 vCPUs (Intel Xeon).", "r²SCAN single point, 2 runs (31 atoms): 10 s (40 k-points) and 22 s (140 k-points) on 16 vCPUs (Intel Xeon).", "r²SCAN single point with band energies, 2 runs (31 atoms, 40 k-points): 13 s (bands at 30 k-points) and 28 s (bands at 129 k-points) on 16 vCPUs (Intel Xeon).", "r²SCAN+SOC single point with band energies (31 atoms, 40 k-points, with a search for the band edges over many further k-points): 31 s on 16 vCPUs (Intel Xeon).", "Together these used 36 vCPU-minutes.", "Of these, the runs added for a study of the band edges with spin–orbit coupling (methods run: r²SCAN, r²SCAN+SOC) used 28 vCPU-minutes.", "A calculation may also rest on runs that weren't added for it."]}}